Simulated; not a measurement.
{"film": "amorphous In–Ga–Zn oxide (In:Ga:Zn = 2:3:1)", "defect": "an added H₂ molecule", "series": "H₂ molecules in amorphous In–Ga–Zn oxide (In:Ga:Zn = 2:3:1), from site to site", "method": "Plane-wave PAW DFT in our DFT code, at the one k-point (¼, ¼, ¼) and at the film's own fixed lattice. r²SCAN found the structures, with the middle of a smooth cutoff at 330 eV in the searches and then at 540 eV. HSE06, DD-PBE0 and HISS are single points at those structures, at 510 eV. DD-PBE0 has 1/ε∞ = 0.282 of exact exchange, by the film's calculated ε∞, and HISS is a double range-separated hybrid. An even number of electrons was relaxed without spin, and then tested for a lower magnetic state in r²SCAN, but in the hybrids only at saddles with a narrow gap. \"HSE06, relaxed\" is no single point, but has each structure converged again in HSE06. At each charge DFT relaxed starting structures about the site, and for a full shell that stayed there a learned potential proposed more. The lowest form at the site was taken, which needn't be the lowest in the cell. Where hops were searched, it then settled, step by step, into any lower minimum that it reaches with its electrons kept, either over less than 0.2 eV or, if that minimum is no hop away, by a way no higher than its lowest hop. Values are for the settled form unless they say otherwise. Only intact H₂ was searched, and a split pair may lie lower. Its turning is treated as a harmonic vibration, which is crude in a wide void. A formation energy has the Fermi level at the conduction edge, counts O from ½O₂ and H from ½H₂ at rest, and has Kumagai and Oba's correction for a charge's images. A level (q/q′) is the Fermi level at which those charges tie. Levels are counted from the same method's conduction edge in the perfect cell, with its atoms at rest, so a negative one is in the gap and a positive one in the band. That edge is at Γ, from a 2×2×2 mesh. Electrons that spread over more than a quarter of the atoms are the band's, and give no value. Atoms' shares and charges, lengths and harmonic wavenumbers are r²SCAN's. A free energy adds the ideal gas and three modes for each atom that comes or goes, and no other change in the film's vibrations or edges. To see whether the glass itself had relaxed, each full shell's form was undone, with any missing O put back in the best of up to 25 holes. A form one hop away wasn't, and may include such a gain. It's the end of one of the lowest few hops, and others may end lower. In, Ga and Zn count as bonded to O within 2.65, 2.35 and 2.5 Å, and to H within 2.45, 2.2 and 2.25. A bond to O is broken or made if it passes that by 0.15 Å on both sides. Coordinates are in Å from the O, the vacant site, the H or the middle of two H.", "film's_making": "The film is modelled by 8 cubic, periodic and stoichiometric cells of 174 atoms, with no surface and no hydrogen of their own. A learned potential cooled each from a melt, at 10 K/ps from 1,900 to 700 K, at no pressure. r²SCAN relaxed the cells to zero pressure, though a cube keeps a shear stress of about 1 GPa, and aged them: it put a vacancy (neutral, and +2) or a proton at each O, or a hydride beside each metal atom, relaxed, undid that and relaxed again, and kept any form that was over 0.04 eV lower with no O–O or metal–metal bond. A wider search can still find lower ones. A sputtered or ALD film isn't made so, and its structure may differ.", "known_errors": "At 34 sites r²SCAN's search was repeated with twice the effort and another seed. Of their 60 forms, 49 kept their energy within 0.05 eV. Seven came out lower, by up to 0.4 eV (about 30% of r²SCAN's gap), and four higher, by up to 0.75. Forms in five compositions were relaxed again in cells eight times as large, in r²SCAN at the lower cutoff and with no new search. Some bare vacancies then gave their electrons to the band, and fell by 0.4 to 1.5 eV (30% of r²SCAN's gap or more), so the small cell can hold forms that a film wouldn't. They were all three neutral ones whose filled level lay within 0.3 eV of the conduction edge, three of 13 from there to 0.7, and seven of nine at +1 within 0.6, but none of 13 deeper forms. With electrons kept at the defect, 39 levels moved by 0.05 eV (root mean square; 4% of that gap), and 81 formation energies by 0.06, but 20 others, in which more than five atoms move over 0.5 Å, by 0.18 (15%). At the same structures, 16 r²SCAN levels differed in VASP by 0.04 eV, and 40 formation energies by 0.07 (root mean squares; 3 and 5% of the gap). From each method's conduction edge, 29 levels lay on average 0.57 eV higher in r²SCAN than in the RPA with G₀W₀'s edge, and 0.40 higher in HSE06 (19 and 14% of G₀W₀'s gap). DD-PBE0's and HISS's differed from the RPA's by 2 and 5% of it (root mean squares), though their gaps are 17% wider.", "lab_check": "We found no measured energy of H₂ in such a film, so that is unchecked. In crystalline ZnO, r²SCAN's harmonic H–H stretch was 1.4% under the one that measured lines imply.", "cell": {"atoms": "In24 Ga36 Zn12 O102", "side_Å": 12.98, "film's_density_g/cm³": 5.81}, "site": "cell 2, site 138, an O that was chosen beside its cell's widest void", "cell's_gap_eV": {"r²SCAN": 1.59, "HSE06": 2.67, "DD-PBE0": 3.68, "HISS": 3.64, "HSE06, relaxed": 2.68}, "charges": [{"charge": "0", "starting_structures": "33, of which 4 went to another place or bonding", "hydrogen_is": "H₂", "hydrogen": [{"nearest_O_Å": 2.115, "other_H_Å": 0.749, "Bader_charge_e": 0.05}, {"nearest_O_Å": 2.407, "other_H_Å": 0.749, "Bader_charge_e": -0.07}], "from_the_chosen_site_Å": 2.57, "film's_change": {"furthest_move": "O by 0.11 Å"}, "atoms_within_3.5_Å_xyz": "H 0.08 0.21 0.30; H -0.08 -0.21 -0.30; O 0.12 2.06 1.33; In 0.21 -2.30 1.20; O -1.15 -2.35 -0.58; O 1.24 -1.07 -2.13; O 1.03 -0.79 2.38; O 1.66 1.72 -1.51; O -2.44 0.16 1.45; In -0.05 2.92 -0.62; Ga -0.32 -2.10 -2.22; O -2.05 2.17 -0.80; Ga 1.37 0.63 -2.93; Ga 2.67 -1.65 -1.03; Ga -3.17 1.03 0.03; In -1.35 1.59 2.67; O 2.99 1.39 0.85; O 1.51 -3.05 -0.27; Ga 2.76 -0.10 2.01", "H's_wavenumbers_cm⁻¹": [4271, 626, 575, 468, 348, 205], "formation_energy_eV": {"r²SCAN": 0.2, "HSE06": 0.31, "DD-PBE0": 0.3, "HISS": 0.26, "HSE06, relaxed": 0.31}, "to_add_for_a_free_energy_eV": {"for its H, against 0.05 bar of H₂": {"100 °C": 0.6, "250 °C": 0.81, "400 °C": 1.01}}}], "note_on_the_runs": "A run of rough relaxations has up to four, with the time of all and the steps of the longest.", "run_times": ["rough r²SCAN relaxations of a search, in our DFT code, 11 runs (174 to 176 atoms): 63 to 725 s each on 4 vCPUs (AMD EPYC, Intel Xeon).", "relaxations with a learned potential, and not DFT (176 atoms): 6 s on one shared H100.", "r²SCAN relaxation and single point, in our DFT code, 2 runs (174 to 176 atoms): 306 to 535 s each on 8 vCPUs (Intel Xeon).", "single points in HSE06, DD-PBE0, HISS, with the search for lower states, in our DFT code, 2 runs (174 to 176 atoms): 776 to 1,868 s each on 16 vCPUs (AMD EPYC, Intel Xeon).", "HSE06 relaxation and single point, in our DFT code, 2 runs (174 to 176 atoms): 517 to 1,232 s each on 16 vCPUs (AMD EPYC, Intel Xeon).", "r²SCAN force constants by finite differences, in our DFT code (176 atoms): 1,092 s on 8 vCPUs (Intel Xeon).", "the molecule H₂ in each method, in our DFT code (2 atoms): 59 s on one H200.", "single points in r²SCAN, HSE06, DD-PBE0, HISS, with the search for lower states, in our DFT code (174 atoms): 2,889 s on 32 vCPUs (AMD EPYC).", "single points in HSE06, with the search for lower states, in our DFT code (174 atoms): 39 s on one H100."]}